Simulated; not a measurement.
{"formula": "CsMgMnCl6", "space_group": "C2", "property": "magnetic ground state among collinear orders", "method": {"name": "r²SCAN+U+rVV10 (U = 1.7 eV on Mn)", "program": "dft", "known_error": "On oxides and halides with a U in our tests, it told rightly whether a magnet has a net moment or is an antiferromagnet in 158 of 184, missed measured ordered moments by 0.3 μB on average, and gave an order to 10 of 11 that really have none. Its competing phases and elements may have used any of our builds. Put on one zero, their energies agreed within 0.13 meV per atom in nine of ten, but about one magnetic run in fifty ended in another state."}, "notes": ["The moments are spins alone, and a site's is that within a sphere whose radius is about 0.4 of its atom's shortest bond.", "A label such as Cl1 counts that element's sites, in the structure's order.", "In our tests on five chlorides and bromides, the gap in r²SCAN with a U was up to 1.5 eV too narrow."], "caution": "Some of these results are doubtful; see the notes after them.", "structure": {"cell": {"a": 6.513, "b": 10.634, "c": 7.801, "beta": 92.74}, "sites": [["Cs", "2a", 0, 0, 0], ["Mg", "2b", 0, 0.668, 0.5], ["Mn", "2b", 0, 0.3226, 0.5], ["Cl", "4c", 0.1339, 0.4814, 0.6741], ["Cl", "4c", 0.1773, 0.1734, 0.6675], ["Cl", "4c", 0.1901, 0.8054, 0.6963]], "relaxed_in": "r²SCAN+U+rVV10 (U = 1.7 eV on Mn)", "starting_structure": "a calculated one from the Alexandria database"}, "values": {"magnetic_order": "ferromagnetic", "kind_of_order_is_decided_in_this_method": false, "net_moment_μB_per_formula_unit": 4.0, "magnetisation_T": 0.17, "site_moments_μB": {"Mn": 3.78, "Cl1": -0.05, "Cl2": -0.04, "Cl3": 0.04}, "list_of_orders": [{"order": "parallel spins", "energy_meV_per_magnetic_atom": 0}, {"order": "spins opposed in none of the Mn–Mn pairs at 6.23 Å and all at 7.80 Å", "energy_meV_per_magnetic_atom": 0.1}, {"order": "spins opposed in half of the Mn–Mn pairs at 6.23 Å and all at 7.80 Å", "energy_meV_per_magnetic_atom": 0.9}, {"order": "spins opposed in half of the Mn–Mn pairs at 6.23 Å and none at 7.80 Å", "energy_meV_per_magnetic_atom": 0.9}, {"order": "spins opposed in all of the Mn–Mn pairs at 6.23 Å and all at 7.80 Å", "energy_meV_per_magnetic_atom": 1.8}]}, "ground_state": {"method": "r²SCAN+U+rVV10", "program": "dft", "energy_above_hull_meV_per_atom": 52}, "notes_on_the_results": {"notes": ["By their coarse meshes of k-points, the list's energies can be several meV off.", "The magnetic order is undecided, since the lowest states are too close to rank with confidence. One of them has opposed spins and no net moment, and the values are for another.", "This is the lowest state found from six collinear starts. The list's distances and energies, per Mn, are from rougher runs with fewer k-points, on the structure relaxed from parallel spins. With the full k-points, and relaxed only where that promised a gain, the best other state lies 0.1 meV per Mn higher. In the rougher runs, an opposed order at +0.9 meV per Mn has a gap in r²SCAN+U+rVV10 that is 0.08 eV wider than parallel spins'. The list leaves out further states, from +1.9 up.", "The electrons with a U may settle in several states, and this is the lowest that a search found in this cell."]}}